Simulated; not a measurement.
{"formula": "Ce2AlGe6", "space_group": "C2/m", "property": "altermagnetism and spin splitting", "method": {"name": "r²SCAN", "program": "dft", "known_error": "Its classing of a given order agreed with a second analysis for all 137 antiferromagnets in our tests, so it is as sure as the calculated order and structure."}, "notes": ["The remaining notes are on the crystal's structure and ground state.", "r²SCAN leaves the 4f electron of trivalent Ce at the Fermi level, which can make an insulator a metal. A partly filled 4f shell has several states in r²SCAN, and a calculation can end in one that is up to 0.1 eV per atom above the lowest.", "r²SCAN can give a metal moments that are too large, or that the real one lacks, and can choose the wrong order."], "caution": "Some of these results are doubtful; see the notes after them.", "structure": {"cell": {"a": 8.365, "b": 8.759, "c": 10.72, "beta": 101.49}, "sites": [["Ce", "8j", 0.0858, 0.2483, 0.3362], ["Al", "4i", 0.1993, 0, 0.8029], ["Ge", "4i", 0.0697, 0, 0.1134], ["Ge", "4i", 0.1462, 0, 0.5624], ["Ge", "4i", 0.3622, 0, 0.4192], ["Ge", "4i", 0.4893, 0, 0.114], ["Ge", "8j", 0.22, 0.2874, 0.8861]], "relaxed_in": "r²SCAN", "starting_structure": "a calculated one from the Materials Project"}, "values": {"is_altermagnet": false, "largest_spin_moment_within_a_sphere_μB": 0.98, "best_other_order_less_best_altermagnet_meV_per_magnetic_atom": -0.6}, "ground_state": {"method": "r²SCAN", "program": "dft", "energy_above_hull_meV_per_atom": 0, "magnetic_order": "antiferromagnetic", "kind_of_order_is_decided_in_this_method": false}, "notes_on_the_results": {"notes": ["In the calculated order, spins are parallel out to 4.00 Å, and opposed in all of the Ce–Ce pairs at 4.05 Å and in all at 4.18 Å. The real crystal's pattern can be another.", "It isn't an altermagnet, since a translation takes one spin's atoms to the other's, which makes the two spins' bands the same at every k-point. Of the orders that were searched, the best altermagnet lies within 4 meV per Ce of it, which is too close to rank. That compares the best order of each sort on the structure and k-points of the search's rougher runs, and so leaves out what each gains by relaxing. The two oppose about the same shares of the near pairs of spins, so a list of orders by those shares may show them as one.", "The remaining notes are on the crystal's structure and ground state.", "The magnetic order is undecided, since the lowest states are too close to rank with confidence."]}}